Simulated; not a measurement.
{"formula": "CsKNp2O7", "space_group": "P4/mmm", "property": "magnetic ordering temperature, exchange couplings and magnons", "method": {"name": "r²SCAN linear response, with a classical Monte Carlo", "program": "The DFT code and UppASD 6.0.2", "known_error": "Our tests had too few crystals with such spins to give its error."}, "notes": ["The spins are turned slightly, with all the electrons free to relax, and the energy is mapped on E = −Σ J e·e over pairs of unit vectors, so a positive J favours parallel spins.", "The response is on a k-mesh of 75 points, with 232 empty bands and a smearing of 0.05 eV.", "The response leaves out the U with which the crystal was relaxed.", "The Curie–Weiss temperature is much rougher than an ordering temperature, and can have the wrong sign where couplings compete.", "With the same couplings, quantum spins S would have mean-field and Curie–Weiss temperatures (S + 1)/S times as large as these classical ones.", "The remaining notes are on the crystal's structure and ground state.", "The ground state's moments on neptunium are the spins alone, without the orbital moments that spin–orbit coupling brings. The real moments on neptunium, and their order, may be quite different, or they may vanish.", "With spin–orbit coupling a gap in r²SCAN+U is usually too narrow, so it needn't be nearer the real one than the gap without.", "r²SCAN+U can choose the wrong magnetic order, or give one to a crystal that really has none."], "caution": "Some of these results are doubtful; see the notes after them.", "values": {"neel_temperature_K": null}, "structure": {"cell": {"a": 4.229, "c": 10.778}, "sites": [["Cs", "1a", 0, 0, 0], ["K", "1b", 0, 0, 0.5], ["Np", "2h", 0.5, 0.5, 0.305], ["O", "1d", 0.5, 0.5, 0.5], ["O", "2h", 0.5, 0.5, 0.1329], ["O", "4i", 0, 0.5, 0.3149]], "relaxed_in": "r²SCAN+U (U = 1 eV on Np)", "starting_structure": "a calculated one from the Alexandria database"}, "ground_state": {"method": "r²SCAN+U", "program": "dft", "energy_above_hull_meV_per_atom": 35, "magnetic_order": "antiferromagnetic"}, "notes_on_the_results": {"notes": ["Because of the f moments of Np, none of the figures below is given as a value.", "In this calculation it is an insulator. Its spins are Np 1.05 μB, with what they induce around them. Spin–orbit coupling is left out, and the functional describes the f moments of Np badly, so what follows may be far from the truth.", "The chief couplings in meV, each with the first atom's number of such neighbours and how their spins lie: Np–Np −6.56 (1 at 4.20 Å, opposed), −4.42 (4 at 4.23 Å, opposed), −0.19 (4 at 5.96 Å, parallel), −0.44 (1 at 6.57 Å, opposed).", "All of one atom's couplings add up to: Np +23.5 meV. In such a sum each counts as positive where it favours this order. The model fades them out between 7 and 14 Å, and each sum is of the faded ones, though the chief couplings are given whole. In the model, parallel spins lie 25 meV per spin above this order, with the structure held.", "In the model this order is stable against every small turn, so no spiral, canting or other order lies lower.", "In a classical Monte Carlo (UppASD) it orders at 55 K, against 91 K in mean field. The Curie–Weiss temperature is −100 K for these classical spins.", "Magnons, by UppASD's linear spin-wave theory without anisotropy: their band is 44 meV wide, and long waves travel at 17 km/s in the fastest direction and 9.8 in the slowest.", "In our tests this response put near neighbours' couplings up to about 4 meV too far in favour of the order that it started from. With couplings as weak as these, that can decide whether the order is stable, and raise its temperature and its magnons' energies and speeds."]}, "run_times": {"this_property": ["r²SCAN single point (22 atoms, 75 k-points, spin-polarised, light settings): 67 s on 4 vCPUs (Intel Xeon).", "r²SCAN single point with exchange couplings (22 atoms, 75 k-points, spin-polarised): 5.6 min on 16 vCPUs (Intel Xeon).", "UppASD, classical Heisenberg Monte Carlo temperature scan with the model's ground state and spin waves (4 spins and 232 couplings per cell, supercells of some thousands of spins): 19 s on 16 vCPUs (AMD EPYC).", "Together these used 99 vCPU-minutes."]}}